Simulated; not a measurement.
{"formula": "Ba2PdAl", "space_group": "R3m", "property": "relaxed structure and formation energy", "method": {"name": "r²SCAN+rVV10", "program": "dft", "known_error": "On layered crystals in our tests, it missed measured formation enthalpies by 0.08 eV per atom and volumes by 1.9% on average. Its competing phases and elements may have used any of our builds. Put on one zero, their energies agreed within 0.13 meV per atom in nine of ten, but about one magnetic run in fifty ended in another state."}, "notes": ["A learned potential took the relaxation's first steps, and DFT finished it. No distortion of lower symmetry was looked for, except any that an order of spins or orbitals brings, so the crystal may be unstable against one.", "The hull is built from a list of measured and predicted phases of these elements, in the same method. Most of those were relaxed by a learned potential and then loosely by DFT, which in a few left the potential's cell as it was.", "In our tests the cohesive energies of 22 transition metals missed by 0.4 eV per atom on average, and a compound carries its elements' errors in proportion.", "The states at the Fermi level are averaged over about 0.1 eV.", "A label such as Ba1 counts that element's sites, in the structure's order.", "The formation energy is relative to bcc Ba, fcc Pd (ferromagnetic in r²SCAN+rVV10, unlike the real metal; the moments lower that metal by about 10 meV per Pd atom) and fcc Al.", "Our list of phases has no other structure of this formula, so none was compared.", "r²SCAN+rVV10 can give a metal moments that are too large, or that the real one lacks, and can choose the wrong order."], "caution": "Some of these results are doubtful; see the notes after them.", "values": {"formation_energy_eV_per_atom": -0.438, "energy_above_hull_meV_per_atom": 38, "cohesive_energy_eV_per_atom": 3.6, "band_gap_eV": 0.0, "states_at_fermi_level_per_eV_per_atom": 0.75, "unenhanced_sommerfeld_coefficient_mJ_per_K2_per_mol_of_atoms": 1.78, "density_g_per_cm3": 4.44, "volume_Å3_per_atom": 38.19, "magnetic_order": "ferromagnetic", "kind_of_order_is_decided_in_this_method": false, "net_moment_μB_per_formula_unit": 0.75, "dimensions_of_bonding": 2, "is_polar": true, "nearest_neighbours_Å": {"Pd–Al": 2.58, "Ba–Al": 3.43, "Ba–Pd": 3.44}, "neighbours": {"Ba1": "3 Pd at 3.44 Å and 3 Al at 3.44 Å", "Ba2": "3 Al at 3.43 Å and 3 Pd at 3.44 Å", "Pd": "3 Al at 2.58 Å and 6 Ba at 3.44 Å", "Al": "3 Pd at 2.58 Å and 6 Ba (3 at 3.43 and 3 at 3.44 Å)"}, "lowest_mixture_of_other_formulas": [{"formula": "Ba10Pd3", "space_group": "C2", "share_of_atoms": 0.5, "formation_energy_eV_per_atom": -0.3, "structure_is_from": "our own calculations"}, {"formula": "BaPdAl2", "space_group": "Cmcm", "share_of_atoms": 0.462, "formation_energy_eV_per_atom": -0.63, "structure_is_by_analogy": true}, {"formula": "PdAl", "space_group": "P2_13", "share_of_atoms": 0.038, "formation_energy_eV_per_atom": -0.92, "structure_is_from": "the Materials Project"}], "energy_above_that_mixture_meV_per_atom": 38}, "structure": {"cell": {"a": 4.472, "c": 26.468}, "sites": [["Ba", "3a", 0, 0, 0], ["Ba", "3a", 0, 0, 0.1713], ["Pd", "3a", 0, 0, 0.4189], ["Al", "3a", 0, 0, 0.7524]], "relaxed_in": "r²SCAN+rVV10", "before_relaxation": {"source": "a calculated one from the Alexandria database", "space_group": "R3m", "cell": {"a": 4.543, "c": 26.342}, "sites": [["Ba", "3a", 0, 0, 0], ["Ba", "3a", 0, 0, 0.1699], ["Pd", "3a", 0, 0, 0.4183], ["Al", "3a", 0, 0, 0.7516]]}}, "notes_on_the_results": {"notes": ["The strongest bonds, judged by their lengths, form layers, and the shortest contact between those is Ba–Ba at 5.01 Å.", "The relaxed crystal is itself among the listed phases, one from Alexandria.", "The magnetic order is undecided, since no order with opposed spins was tried."]}, "run_times": {"relaxation_and_ground_state": ["The learned potential PET-MAD, first guess at the structure, which DFT may not use (4 atoms): 14 s on 4 vCPUs (AMD EPYC).", "r²SCAN+rVV10 single point, 4 runs (4 atoms): from 5 s (256 k-points, light settings) to 15 s (64 k-points, spin-polarised) on 4 vCPUs, summing to 42 s.", "r²SCAN+rVV10 relaxation, 2 runs (4 atoms, 5 steps): 54 s (256 k-points, spin-polarised) and 77 s (1,350 k-points) on 4 vCPUs (Intel Xeon).", "r²SCAN+rVV10 relaxation (4 atoms, 1,350 k-points, spin-polarised, 6 steps): 6 s on one H100 GPU.", "r²SCAN+rVV10 single point with band energies (4 atoms, 1,350 k-points, bands at 156 k-points, spin-polarised): 54 s on 4 vCPUs (AMD EPYC 9R45).", "Together these used 16 vCPU-minutes and 6 s of an H100."]}}